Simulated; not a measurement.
{"formula": "SmAlO3", "space_group": "Pnma", "property": "the electronic and static permittivities, Born charges and optical vibrations at Γ", "method": {"name": "the dielectric response, starting from the crystal as relaxed in r²SCAN+D4", "program": "our DFT code", "run_in": "r²SCAN+D4", "as_run": ["Our DFT code calculated the response to a field by perturbation theory in r²SCAN, and the vibrations at Γ from displacements in r²SCAN+D4, for the relaxed crystal."], "by_quantity": ["birefringence: r²SCAN, of the electrons alone, at long wavelengths; in size", "electronic permittivity: r²SCAN", "refractive index: r²SCAN, of the electrons alone, at long wavelengths"], "in_general": "Perturbation theory gives the electronic permittivity and, except in most magnets, the Born charges. Where it can't take the ground state's functional, another stands in. Harmonic vibrations give the ions' part. Against measurements, r²SCAN's electronic permittivity was typically 5% off (HSE06's 2%), at worst 31% high or 66% low, and the top frequency 3%. Across 120 crystals, r²SCAN's static permittivity was typically 4% off below 20, and 21% above. Our DFT code gives the electrons' response and force constants. A repeat uses VASP. Our own scripts take slopes where runs give only forces or Berry phases, impose symmetry and sum rules, find the modes, and apply Gonze and Lee's formulas.", "caveats": ["Our PAW files hold the 4f electrons of Sm in the core, as those of a trivalent ion, so its 4f moments and levels are left out unless a method treats that shell by name."]}, "notes": ["Our DFT code calculated the response to a field by perturbation theory in r²SCAN, and the vibrations at Γ from displacements in r²SCAN+D4, for the relaxed crystal."], "structure": {"cell": {"a": 5.276, "b": 7.451, "c": 5.274}, "sites": [["Sm", "4c", 0.0283, 0.25, 0.493], ["Al", "4a", 0, 0, 0], ["O", "4c", 0.4901, 0.25, 0.5677], ["O", "8d", 0.2236, 0.5362, 0.7243]], "relaxed_in": "r²SCAN+D4", "starting_structure": "a measured one from the Crystallography Open Database"}, "values": {"electronic_permittivity": "4.09 (in r²SCAN)", "static_permittivity": 18.9, "refractive_index": "2.023 (in r²SCAN)", "birefringence": "0.041 (in r²SCAN)", "lowest_optical_vibration_at_Γ_in_cm⁻¹": 82, "highest_vibration_at_Γ_without_the_longitudinal_shift_in_cm⁻¹": 769, "highest_vibration_at_Γ_with_the_longitudinal_shift_in_cm⁻¹": 769}, "notes_on_the_results": {"notes": ["Electronic permittivity ε∞, with the ions held: 4.09 along a, 4.01 along b and 4.17 along c, with a mean of 4.09. Well below the gap and above the vibrations, the mean gives a refractive index of 2.023, and the birefringence is 0.041.", "Born charges in e, as means over directions: Sm +4.10, Al +2.95, O1 −2.35, O2 −2.35.", "Static permittivity, with the ions free and the cell held: 20.8 along a, 17.8 along b and 18.1 along c, with a mean of 18.9. Of the 14.8 that the ions add to the mean, 3.73 comes from the vibration at 195 cm⁻¹ (kinetic energy 50% O, 35% Sm and 15% Al), 3.08 from that at 207 cm⁻¹ (51% O, 32% Sm and 17% Al) and 2.96 from that at 216 cm⁻¹ (50% O, 32% Sm and 18% Al). The lowest vibration that adds 0.1 or more is at 139 cm⁻¹ (90% Sm), and adds 0.36. The polar vibrations' mean frequency, weighted by what each adds and taken over inverse squares, is 232 cm⁻¹.", "Optical vibrations at Γ, without the longitudinal shift, run from 82 to 769 cm⁻¹, and number 57. The lowest one's kinetic energy is 87% Sm and 13% O, and the highest one's 100% O. With the field that a long polar wave brings, the polar vibrations reach 763 cm⁻¹ at most, so the highest frequency is still the 769 of one that isn't polar."]}, "run_times": {"this_calculation": ["Our DFT code, r²SCAN+D4 finite-difference Γ-point phonons with their ground state (20 atoms, 54 k-points): 56 s on 16 vCPUs (AMD EPYC).", "Our DFT code, r²SCAN DFPT permittivity and Born charges with their ground state (20 atoms, 54 k-points): 36 s on 16 vCPUs (AMD EPYC).", "Together these used 25 vCPU-minutes."]}}